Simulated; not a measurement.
{"formula": "InAl3Sb4", "space_group": "P-43m", "property": "point defect", "of": {"defect": "Co on In's site"}, "method": {"name": "HSE06 supercell at one k-point, with the atoms held where r²SCAN+rVV10 left them after a search in PBEsol, and corrected for its size", "program": "VASP 6.6.1, with our DFT code for the band gap and the permittivities, and pydefect 0.10.1 for the correction", "known_error": "Twelve levels of V to Ni in five semiconductors, none an oxide or halide, lay 0.2 eV too near the valence band on average and up to 0.75."}, "notes": ["Charges from +2 to −4 were calculated, in a supercell of 48 atoms whose images lie 10.8 Å apart. There, at one mean-value k-point, away from Γ, VASP relaxed 33 defect structures with PBEsol, and then, with r²SCAN+rVV10, the best at each charge that the defect held. A relaxation stops, often at its first step in the second functional, once it is predicted to gain under 4 meV more in the first or 8 meV in the second, and that gain is counted. One that runs out of steps may have up to 50 meV left. The size correction (after Kumagai and Oba) uses a static permittivity of 12.5.", "Where Co has a partly filled d or f shell, its levels are less sure, since its structures and spins are r²SCAN's, and a hybrid too can misplace such a shell.", "An electron that might trap itself beside it wasn't sought. Only the nearest neighbours are listed, so longer bonds may be left out.", "The remaining notes are on the crystal's structure and ground state.", "Without spin–orbit coupling, a narrow gap in r²SCAN+rVV10 of a compound of Sb, Te, Hg or Tl can be too wide as well as too narrow.", "With spin–orbit coupling a gap in r²SCAN+rVV10 is usually too narrow, so it needn't be nearer the real one than the gap without."], "caution": "Some of these results are doubtful; see the notes after them.", "values": {"host_band_gap_eV": 1.51, "stable_charges": [0, -1], "further_charges_may_be_stable": true, "transition_levels": [{"charges": "0/-1", "above_valence_band_eV": null, "below_conduction_band_eV": null}]}, "structure": {"cell": {"a": 6.245}, "sites": [["In", "1a", 0, 0, 0], ["Al", "3c", 0, 0.5, 0.5], ["Sb", "4e", 0.2582, 0.2582, 0.2582]], "relaxed_in": "r²SCAN+rVV10", "starting_structure": "an ordered model of a disordered alloy, made by putting other elements into a structure from the Materials Project or the Crystallography Open Database and relaxing it with the learned potential PET-OMat"}, "ground_state": {"method": "r²SCAN+rVV10", "program": "our DFT code", "energy_above_hull_meV_per_atom": 6, "magnetic_order": "none"}, "notes_on_the_results": {"notes": ["VASP then ran HSE06 on four of the defect's structures and on the perfect cell, with the atoms held. Those are the states that were stable in r²SCAN or might become so, and the hybrid hasn't tested any other charge. The valence-band top is the perfect cell's highest level, moved by r²SCAN's step from its k-point to the true top, and the gap of 1.5 eV is HSE06's by our DFT code. These values leave out spin–orbit coupling, which narrows the ground state's gap by 0.21 eV.", "As the Fermi level rises through the gap, the defect's charge goes from 0 to −1. (0/−1) isn't settled: at a charge of 0, a further hole may well be held like the one before it, but this method can't show by how much. It isn't known whether the defect can turn positive.", "Counting from the valence-band top, the study from r²SCAN+rVV10's energies, in the same gap, has (0/−1) at 0.08 eV; (−1/−2) at 1.41 eV.", "At a charge of −1, with three unpaired electrons and 95% of the atoms' spin on one Co, it has 4 Sb at 2.56 Å, where In had 4 Sb at 2.79 Å.", "These further numbers aren't settled. By HSE06's own states, at +1, 0, −1 and −2, (0/−1) lies 0.13 eV inside the valence band."]}, "run_times": {"this_property": ["Our DFT code, r²SCAN single point, 2 runs (8 atoms): 6 s (54 k-points) and 9 s (256 k-points) on 4 vCPUs (AMD EPYC).", "Our DFT code, r²SCAN single point with band energies, 3 runs (8 atoms): from 7 s (54 k-points, bands at 19 k-points) to 7 s (5×5×5 k-mesh, bands at 4 k-points) on 4 vCPUs (AMD EPYC), summing to 21 s.", "Our DFT code, HSE06 single point (8 atoms, 54 k-points): 21 s on 16 vCPUs (AMD EPYC).", "Our DFT code, r²SCAN DFPT Γ-point phonons, permittivity and Born charges with their ground state (8 atoms, 5×5×5 k-mesh, 7×7×7 k-mesh for the density and further k-points of its own for the field's response): 38 s on 16 vCPUs (AMD EPYC).", "pydefect, finite-size charge corrections, 42 runs: 1 to 3 s each on 4 vCPUs (AMD EPYC), summing to 82 s.", "Its runs, timed or not, include those on the perfect crystal, and the semilocal search for the defect's structures."]}}